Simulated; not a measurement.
{"material": "amorphous Ge₁₃Sb₆Te₈₁", "family": "selector and phase-change alloys", "design": {"base": "Te", "second": "Sb", "second_percent": 6, "third": "Ge", "third_percent": 13, "fourth": null, "fourth_percent": 0}, "nominal_atomic_percent": {"Ge": 13.0, "Sb": 6.0, "Te": 81.0}, "method": "One cell of this glass, which learned potentials quenched from the melt and DFT then relaxed. One cell's values scatter about the glass's. The melts were cooled under a load, which was chosen to bring six trial glasses near their measured densities. So fast a quench leaves more disorder than a real glass has, and the composition may really crystallise or unmix. VASP then calculated the cells in r²SCAN+rVV10 at one k-point, without spin. A cell counts as relaxed if no force is over 0.15 eV/Å. A learned potential proposes how the ions follow a strain or a field, and directions in which it slides are pinned. That can leave one cell's modulus a fifth too high. The moduli are Voigt's averages, an upper bound. Neighbours are counted within 0.4 Å of the sum of their covalent radii but not across four-membered rings, and their means are over the atoms. The mean bond length averages each kind of bond's median. The formation energy is from the elements' crystals and molecules, whose runs had their own cutoff and k-meshes, with no correction. The electrons' responses are plain r²SCAN's. The spectrum is of independent electrons on a finer mesh, with the empty bands raised by HSE06's shift. Tauc's line is fitted where α is 100,000 to 400,000 per cm. The index is at 1550 nm, from that spectrum alone. The index leaves out the defects' absorption, below the Tauc gap or under 0.25 eV in r²SCAN. A nearly gapless cell's index can be a fifth from the others'.", "check_against_measurements": {"summary": "Against measurements on chalcogenide films and glasses, this method's mean error, and its root-mean-square error in a change, were: density 3% low and 4% (32 cases, and 1 with no value); Young's modulus 14% low and 20% (32 cases); index 7% high and 11% (18 cases); dielectric constant κ 4% high and 24% (8 cases, and 2 with no value); Tauc gap 22% low and 29% (27 cases). Over amorphous materials of all sorts, they were 1% high and 2% for 50 bond lengths, and 1% high and 13% for 53 coordination numbers. Between like materials the Tauc gap did no better than predicting no change. There were too few cases to judge dielectric constant κ. No formation energy or thermal conductivity was compared.", "properties": {"density": {"bar": "met", "least_change_taken_as_resolved": "10%"}, "Young's modulus": {"bar": "missed, with an error in a change of 20%, against a bar of 13% and 44% for predicting no change", "least_change_taken_as_resolved": "22%"}, "refractive index": {"bar": "missed, with an error in a change of 11%, against a bar of 3.5% and 22% for predicting no change", "least_change_taken_as_resolved": "13%"}, "mean bond length": {"bar": "missed, with an error in a change of 2.7% among films, against a bar of 2% and 22% for predicting no change", "least_change_taken_as_resolved": "4%"}, "mean coordination number": {"bar": "missed, with an error in a change of 13% (15% among films), against a bar of 10% and 69% for predicting no change", "least_change_taken_as_resolved": "17%"}}, "failed": {"Tauc gap, between like materials": "an error in a change of 29%, against a bar of 9% and 24% for predicting no change"}}, "atoms_in_the_cell": {"Ge": 13, "Sb": 6, "Te": 81}, "density_g_per_cm3": 5.495, "youngs_modulus_gpa": 17.359, "mean_coordination": 2.46, "mean_bond_length_angstrom": 2.759, "formation_energy_ev_per_atom": 0.08, "bulk_modulus_gpa": 15.192, "shear_modulus_gpa": 6.628, "failures": [], "structure_from_the_learned_potential": {"cubic_cell_side_angstrom": 15.163, "positions_angstrom": {"Ge": [[3.835, 14.126, 14.762], [9.565, 4.977, 12.995], [11.192, 1.209, 3.579], [11.363, 11.458, 13.873], [13.578, 6.485, 8.613], [12.291, 6.758, 5.121], [7.921, 5.231, 1.661], [4.424, 7.702, 11.864], [13.02, 14.405, 11.496], [5.356, 6.932, 4.831], [9.558, 0.736, 10.213], [2.685, 6.606, 2.208], [1.018, 14.227, 1.982]], "Sb": [[2.61, 6.162, 7.522], [11.778, 8.476, 11.755], [0.015, 12.35, 13.837], [5.3, 4.308, 4.21], [8.221, 8.811, 12.394], [9.069, 14.121, 0.356]], "Te": [[5.48, 11.549, 5.215], [2.881, 0.4, 9.296], [9.936, 11.419, 0.872], [4.797, 0.596, 3.689], [2.734, 4.778, 13.556], [2.453, 0.601, 5.113], [4.152, 10.025, 7.077], [9.392, 7.492, 9.976], [7.37, 2.17, 0.452], [13.98, 1.66, 11.093], [11.152, 13.836, 9.734], [5.673, 7.282, 7.443], [1.221, 4.394, 2.573], [13.372, 9.745, 13.886], [2.744, 4.128, 5.449], [9.086, 4.702, 4.233], [14.914, 0.603, 8.736], [12.409, 2.616, 5.398], [7.158, 6.011, 13.741], [3.35, 12.302, 1.58], [4.918, 5.346, 1.593], [10.683, 13.828, 3.991], [6.895, 1.902, 12.833], [1.08, 14.956, 14.575], [3.086, 8.166, 4.308], [11.281, 9.107, 4.599], [11.368, 5.823, 7.357], [10.639, 7.166, 14.241], [3.659, 14.431, 11.781], [12.248, 0.624, 7.357], [8.133, 4.137, 9.812], [13.993, 12.672, 2.182], [14.972, 12.736, 11.041], [5.428, 5.287, 11.585], [14.406, 8.75, 7.577], [11.642, 5.272, 3.071], [0.013, 1.236, 3.13], [9.839, 3.716, 0.249], [4.581, 7.989, 14.51], [12.736, 1.455, 1.496], [0.891, 12.363, 7.318], [10.301, 9.63, 8.423], [0.278, 10.649, 3.371], [8.72, 12.53, 7.75], [8.523, 14.88, 6.343], [1.89, 12.711, 4.708], [6.434, 4.394, 7.613], [6.202, 10.864, 14.167], [2.472, 10.621, 10.666], [2.567, 11.105, 13.41], [8.067, 10.738, 5.654], [9.78, 11.255, 11.827], [0.126, 4.563, 8.059], [5.792, 10.876, 1.738], [7.935, 14.039, 2.928], [5.955, 9.561, 10.82], [6.277, 0.768, 7.642], [12.39, 9.192, 2.022], [9.86, 1.435, 12.651], [2.018, 7.833, 10.869], [14.122, 6.93, 2.007], [8.647, 1.957, 3.56], [12.772, 10.347, 9.583], [7.706, 7.998, 4.209], [13.436, 6.24, 11.204], [4.192, 1.287, 0.972], [3.592, 13.101, 8.206], [0.48, 3.901, 14.998], [1.302, 4.488, 10.912], [6.806, 13.591, 13.864], [13.307, 5.704, 14.601], [13.274, 11.665, 6.275], [10.189, 2.674, 8.574], [3.675, 4.158, 9.277], [7.009, 15.141, 10.161], [8.454, 7.869, 1.518], [12.296, 13.94, 13.978], [1.942, 8.223, 0.269], [14.886, 7.062, 5.11], [3.85, 1.889, 12.873], [13.555, 13.997, 4.928]]}}, "structure_relaxed_by_dft": {"cubic_cell_side_angstrom": 15.368, "positions_angstrom": {"Ge": [[3.795, 14.084, 14.863], [9.47, 4.352, 13.238], [11.206, 1.396, 3.768], [11.695, 11.764, 14.011], [13.756, 6.636, 8.732], [12.547, 7.075, 5.201], [7.904, 5.265, 2.224], [4.25, 7.686, 11.929], [13.485, 14.659, 11.653], [5.38, 7.232, 4.766], [10.066, 1.207, 10.637], [2.49, 6.978, 2.203], [1.013, 14.717, 1.923]], "Sb": [[2.345, 5.987, 7.602], [11.575, 8.126, 12.191], [0.193, 12.194, 13.792], [5.226, 4.63, 4.126], [8.094, 8.749, 12.057], [9.431, 14.48, 0.357]], "Te": [[5.612, 11.907, 5.158], [3.439, 0.252, 9.45], [10.209, 11.832, 0.774], [4.928, 0.414, 3.704], [2.794, 4.614, 13.71], [2.681, 0.241, 5.211], [4.398, 10.265, 7.042], [9.247, 7.24, 9.879], [6.726, 2.202, 0.886], [14.859, 1.566, 11.457], [11.574, 14.569, 9.822], [5.721, 7.504, 7.377], [0.434, 5.474, 3.007], [13.294, 9.692, 14.014], [2.673, 4.162, 5.37], [9.301, 4.866, 4.626], [0.576, 0.637, 9.091], [12.603, 2.825, 5.498], [7.151, 6.576, 13.657], [3.155, 12.103, 1.234], [4.472, 5.408, 1.515], [10.897, 14.188, 4.239], [6.827, 1.899, 13.443], [1.173, 14.838, 14.546], [3.146, 8.51, 4.25], [11.502, 9.455, 4.897], [11.557, 6.083, 7.413], [11.104, 6.281, 14.32], [4.04, 14.358, 11.896], [13.055, 0.893, 7.422], [7.95, 4.206, 9.837], [14.155, 13.199, 2.272], [14.99, 12.613, 11.047], [5.501, 5.387, 11.648], [14.72, 8.888, 7.895], [11.782, 5.514, 3.196], [14.874, 1.536, 2.55], [9.342, 3.574, 0.536], [4.482, 8.032, 14.59], [12.336, 1.982, 1.454], [1.243, 12.653, 7.437], [9.924, 9.688, 8.608], [15.139, 10.665, 2.781], [8.687, 12.691, 7.963], [8.683, 15.184, 6.7], [2.226, 12.858, 4.856], [6.249, 4.518, 7.578], [6.517, 11.131, 14.458], [2.319, 10.392, 10.362], [2.74, 11.084, 13.034], [8.229, 11.162, 5.683], [10.201, 11.838, 11.865], [15.293, 4.572, 8.144], [5.695, 11.085, 1.739], [8.31, 14.379, 2.984], [5.69, 9.546, 10.758], [6.671, 0.891, 8.309], [12.664, 9.477, 2.41], [10.878, 1.929, 12.979], [1.837, 7.652, 10.953], [13.969, 6.454, 1.128], [8.677, 2.117, 3.947], [12.051, 10.74, 10.039], [7.724, 8.298, 4.084], [13.487, 6.272, 11.272], [3.961, 0.995, 1.104], [4.023, 12.886, 8.598], [1.019, 3.148, 15.345], [1.389, 4.341, 11.261], [7.054, 13.847, 14.208], [14.056, 4.358, 14.559], [13.807, 12.14, 6.498], [10.28, 3.072, 8.826], [3.649, 4.129, 9.419], [7.663, 0.034, 10.712], [8.617, 7.748, 1.517], [12.775, 14.168, 14.161], [1.79, 8.365, 0.112], [15.166, 7.523, 5.378], [4.105, 1.673, 12.984], [13.866, 14.474, 5.115]]}}, "run_times": ["melt and quench on a learned NEP in LAMMPS, and an anneal on PET-MAD-S 1.6, 6 runs (100 atoms): 604 to 1,083 s each on 4 vCPUs (AMD EPYC, Intel Xeon).", "r²SCAN+rVV10 relaxation in VASP, 6 runs (100 atoms): 1,095 to 2,800 s each on 16 vCPUs (AMD EPYC, Intel Xeon).", "r²SCAN response to a field in VASP (100 atoms): 2,198 s on 16 vCPUs (Intel Xeon).", "r²SCAN+rVV10 force constants in VASP (100 atoms): 685 s on 16 vCPUs (Intel Xeon).", "r²SCAN+rVV10 elastic constants in VASP, 6 runs (100 atoms): 974 to 2,271 s each on 16 vCPUs (AMD EPYC, Intel Xeon).", "HSE06 levels in VASP, 4 runs (100 atoms): 152 to 308 s each on 16 vCPUs (AMD EPYC, Intel Xeon).", "r²SCAN optical spectrum in VASP, 4 runs (100 atoms): 491 to 1,031 s each on 16 vCPUs (AMD EPYC, Intel Xeon).", "r²SCAN response to a field in VASP, with no result, 3 runs: 108 to 139 s each on 16 vCPUs (AMD EPYC)."]}